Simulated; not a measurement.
{"formula": "RuRh2PtGa4", "space_group": "R-3m", "property": "plasma frequency and Fermi velocity", "method": {"name": "r²SCAN", "program": "The DFT code and BoltzTraP2 26.3.1", "known_error": "In our tests on 28 metals, its plasma frequencies missed the measured ones by 13% in the median and were mostly too high, most of all in the magnets Fe and FeSn, at 1.7 and 2.6 times the measured."}, "notes": ["BoltzTraP2 interpolated the bands from 512 irreducible k-points. The sums over the Fermi surface are at 300 K, without spin–orbit coupling. The plasma frequency is Drude's, unscreened. All electrons are taken to have one mean free path λ, which isn't calculated. Correlations that make electrons heavier are left out."], "values": {"plasma_frequency_eV": 4.68, "rms_fermi_velocity_1e5_m_per_s": 5.37, "resistivity_times_mean_free_path_1e-16_ohm_m2": 15.9, "lowest_plasma_frequency_eV": 4.0, "highest_plasma_frequency_eV": 4.99, "resistivity_times_mean_free_path_along_best_axis_1e-16_ohm_m2": 14.5, "resistivity_times_mean_free_path_along_worst_axis_1e-16_ohm_m2": 19.7}, "structure": {"cell": {"a": 4.268, "c": 20.978}, "sites": [["Ru", "3a", 0, 0, 0], ["Rh", "6c", 0, 0, 0.2472], ["Pt", "3b", 0, 0, 0.5], ["Ga", "6c", 0, 0, 0.1216], ["Ga", "6c", 0, 0, 0.3718]], "relaxed_in": "r²SCAN", "starting_structure": "a calculated one from the Alexandria database"}, "ground_state": {"method": "r²SCAN", "program": "dft", "energy_above_hull_meV_per_atom": 60, "magnetic_order": "none"}, "notes_on_the_results": {"notes": ["The plasma frequency is 4.99 eV in the ab plane and 4.00 along c, with a root mean square of 4.68. On their own k-mesh, these sums have 0.40 states per eV and atom at the Fermi level.", "The resistivity times λ is 14.5 × 10⁻¹⁶ Ω m² in the ab plane and 19.7 along c, with a harmonic mean of 15.9."]}, "run_times": {"this_property": ["r²SCAN single point with band energies (8 atoms, 500 k-points, bands at 98 k-points): 11 s on 4 vCPUs (AMD EPYC).", "r²SCAN single point with band energies, 4 runs (8 atoms, 500 k-points): from 7 s (bands at 320 k-points) to 10 s (bands at 512 k-points) on 16 vCPUs (AMD EPYC), summing to 34 s.", "BoltzTraP2, band interpolation and Boltzmann transport, 3 runs (8 atoms, 5 bands): from 11 s (98 irreducible k-points) to 14 s (512 irreducible k-points) on 4 vCPUs (AMD EPYC), summing to 36 s.", "Together these used 12 vCPU-minutes."]}}